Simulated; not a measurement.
{"material": "amorphous Ti₀.₇Nd₀.₃O₁.₈₅ on GaN", "family": "amorphous insulators on GaN and silicon carbide", "design": {"channel": "GaN", "host": "Ti", "guest": "Nd", "share": 0.3, "nitrogen": 0}, "what": "one periodic stack of amorphous Ti₀.₇Nd₀.₃O₁.₈₅ and GaN(0001), with two interfaces", "formula": "Ga120Nd12Ti28H18N120O83", "method": "Quenched from the melt with the learned potential PET-MAD, and partly relaxed in r²SCAN (our DFT code) with the channel's inner planes held. The barriers use this stack's line-up, HSE06 edges for the channel, and dielectric-dependent PBE0 edges for the vibrating glass. The channel is two mirrored halves, whose backs are capped with hydrogen and face each other across a gap.", "check_against_measurements": {"summary": "Barriers for holes were compared with 18 photoemission values from three groups, mostly of simple oxides on GaN. A change of insulator within one group's values was 0.63 eV off, against 1.03 eV for predicting no change, but among the metal oxides alone it was hardly better than predicting no change. Barriers for electrons failed the same check (1.6 eV off, no better than no change), and oxynitrides, the interface's own dipole and the other properties are unchecked.", "properties": {"barrier for holes": {"bar": "missed, with an error in a change of 0.63 eV, where 0.5 was allowed and predicting no change gives 1.03", "least_change_taken_as_resolved": "0.65 eV"}}, "failed": {"barrier for electrons": "an error in a change of 1.63 eV, against a bar of 0.50 and 1.60 for predicting no change"}}, "known_limit": "Against 12 measured cases on GaN and SiC, ten of this method's conduction edges were within about 0.8 eV, as often high as low. MgO's was about 3 eV too low, and that of an oxide of Al and Ti 1.5 eV too high. So a change in the barrier for electrons between insulators was no better than predicting none. Where our DFT code holds a lanthanide's 4f shell in the core, it uses pslibrary's PAW files with an added f projector. That projector was set by agreement with VASP, so a repeat in VASP isn't wholly independent.", "caveats": ["The learned potential treated Nd as La. DFT has Nd with its 4f shell in the core, so the edges leave out any 4f levels.", "By our own rule, a cell is partly crystallised if its cations' strongest Bragg peak is over half a perfect crystal's. Glassy ones have 0.15 to 0.4 of it, and some lie between.", "The hybrid's gaps of these glasses can miss those of real films by about 2 eV either way. Silica's is 9.9 eV against a measured 8.9 (Afanas'ev and Stesmans, 2000), and MgO's barriers on GaN are 2.3 eV for holes and 0.1 for electrons, against a measured 1.2 and 2.8 (Supardan and colleagues, 2019)."], "against_photoemission": "This very pair wasn't compared. In the check's TiO₂ on GaN, the insulator's conduction edge over the channel's valence edge is 0.53 eV above one group's measured value, and the barrier for holes is 0.34 eV above one group's measured value. This design may miss by another amount.", "quench_ps": 13.8, "partly_crystallised": false, "strongest_bragg_peak_of_the_cations": 0.31, "barriers_ev": {"electrons": 0.864, "holes": 0.945}, "r2scan_gap_at_one_k_point_ev": 2.423, "largest_force_left_ev_angstrom": 0.111, "structure_from_learned_potential": {"lattice_angstrom": [[9.567, 5.524, 0.0], [-9.567, 5.524, 0.0], [0.0, 0.0, 46.466]], "sites_fractional": [["Ga", 0.999, 0.4961, 0.603], ["Ga", 0.1713, 0.829, 0.6059], ["Ga", 0.0006, 0.9994, 0.604], ["Ga", 0.1625, 0.3318, 0.602], ["Ga", 0.3359, 0.6652, 0.6035], ["Ga", 0.333, 0.1705, 0.6022], ["Ga", 0.4998, 0.4999, 0.6022], ["Ga", 0.6664, 0.8324, 0.6026], ["Ga", 0.4992, 0.0007, 0.6046], ["Ga", 0.6668, 0.3355, 0.6026], ["Ga", 0.8368, 0.6697, 0.6039], ["Ga", 0.8313, 0.1651, 0.6029], ["N", 0.1677, 0.6628, 0.5901], ["N", 0.3328, 0.0004, 0.5911], ["N", 0.1636, 0.1646, 0.5892], ["N", 0.3325, 0.4977, 0.5896], ["N", 0.5002, 0.8351, 0.5898], ["N", 0.4999, 0.3345, 0.5888], ["N", 0.6688, 0.6676, 0.5894], ["N", 0.8346, 0.9981, 0.5898], ["N", 0.6642, 0.1674, 0.59], ["N", 0.8352, 0.5027, 0.59], ["N", 0.006, 0.8341, 0.5914], ["N", 0.9954, 0.329, 0.5886], ["Ga", 0.1668, 0.6663, 0.5482], ["Ga", 0.3332, 0.9995, 0.5485], ["Ga", 0.1659, 0.1661, 0.5476], ["Ga", 0.3333, 0.4999, 0.5476], ["Ga", 0.5, 0.8338, 0.5479], ["Ga", 0.5, 0.3335, 0.5473], ["Ga", 0.6673, 0.667, 0.5476], ["Ga", 0.8339, 0.9999, 0.5478], ["Ga", 0.666, 0.1665, 0.548], ["Ga", 0.8338, 0.5006, 0.548], ["Ga", 0.0014, 0.8335, 0.5486], ["Ga", 0.9992, 0.3327, 0.5473], ["N", 0.0, 0.5, 0.5342], ["N", 0.1667, 0.8333, 0.5342], ["N", 0.0, 0.0, 0.5342], ["N", 0.1667, 0.3333, 0.5342], ["N", 0.3333, 0.6667, 0.5342], ["N", 0.3333, 0.1667, 0.5342], ["N", 0.5, 0.5, 0.5342], ["N", 0.6667, 0.8333, 0.5342], ["N", 0.5, 0.0, 0.5342], ["N", 0.6667, 0.3333, 0.5342], ["N", 0.8333, 0.6667, 0.5342], ["N", 0.8333, 0.1667, 0.5342], ["Ga", 0.0, 0.5, 0.492], ["Ga", 0.1667, 0.8333, 0.492], ["Ga", 0.0, 0.0, 0.492], ["Ga", 0.1667, 0.3333, 0.492], ["Ga", 0.3333, 0.6667, 0.492], ["Ga", 0.3333, 0.1667, 0.492], ["Ga", 0.5, 0.5, 0.492], ["Ga", 0.6667, 0.8333, 0.492], ["Ga", 0.5, 0.0, 0.492], ["Ga", 0.6667, 0.3333, 0.492], ["Ga", 0.8333, 0.6667, 0.492], ["Ga", 0.8333, 0.1667, 0.492], ["N", 0.1667, 0.6667, 0.4783], ["N", 0.3333, 1.0, 0.4783], ["N", 0.1667, 0.1667, 0.4783], ["N", 0.3333, 0.5, 0.4783], ["N", 0.5, 0.8333, 0.4783], ["N", 0.5, 0.3333, 0.4783], ["N", 0.6667, 0.6667, 0.4783], ["N", 0.8333, 1.0, 0.4783], ["N", 0.6667, 0.1667, 0.4783], ["N", 0.8333, 0.5, 0.4783], ["N", 0.0, 0.8333, 0.4783], ["N", 1.0, 0.3333, 0.4783], ["Ga", 0.1667, 0.6667, 0.4361], ["Ga", 0.3333, 1.0, 0.4361], ["Ga", 0.1667, 0.1667, 0.4361], ["Ga", 0.3333, 0.5, 0.4361], ["Ga", 0.5, 0.8333, 0.4361], ["Ga", 0.5, 0.3333, 0.4361], ["Ga", 0.6667, 0.6667, 0.4361], ["Ga", 0.8333, 1.0, 0.4361], ["Ga", 0.6667, 0.1667, 0.4361], ["Ga", 0.8333, 0.5, 0.4361], ["Ga", 0.0, 0.8333, 0.4361], ["Ga", 1.0, 0.3333, 0.4361], ["N", 0.0, 0.5, 0.4224], ["N", 0.1667, 0.8333, 0.4224], ["N", 0.0, 0.0, 0.4224], ["N", 0.1667, 0.3333, 0.4224], ["N", 0.3333, 0.6667, 0.4224], ["N", 0.3333, 0.1667, 0.4224], ["N", 0.5, 0.5, 0.4224], ["N", 0.6667, 0.8333, 0.4224], ["N", 0.5, 0.0, 0.4224], ["N", 0.6667, 0.3333, 0.4224], ["N", 0.8333, 0.6667, 0.4224], ["N", 0.8333, 0.1667, 0.4224], ["Ga", 0.0, 0.5, 0.3803], ["Ga", 0.1667, 0.8333, 0.3803], ["Ga", 0.0, 0.0, 0.3803], ["Ga", 0.1667, 0.3333, 0.3803], ["Ga", 0.3333, 0.6667, 0.3803], ["Ga", 0.3333, 0.1667, 0.3803], ["Ga", 0.5, 0.5, 0.3803], ["Ga", 0.6667, 0.8333, 0.3803], ["Ga", 0.5, 0.0, 0.3803], ["Ga", 0.6667, 0.3333, 0.3803], ["Ga", 0.8333, 0.6667, 0.3803], ["Ga", 0.8333, 0.1667, 0.3803], ["N", 0.1667, 0.6667, 0.3665], ["N", 0.3333, 1.0, 0.3665], ["N", 0.1667, 0.1667, 0.3665], ["N", 0.3333, 0.5, 0.3665], ["N", 0.5, 0.8333, 0.3665], ["N", 0.5, 0.3333, 0.3665], ["N", 0.6667, 0.6667, 0.3665], ["N", 0.8333, 1.0, 0.3665], ["N", 0.6667, 0.1667, 0.3665], ["N", 0.8333, 0.5, 0.3665], ["N", 0.0, 0.8333, 0.3665], ["N", 1.0, 0.3333, 0.3665], ["H", 0.3333, 1.0, 0.3445], ["H", 0.1667, 0.1667, 0.3445], ["H", 0.3333, 0.5, 0.3445], ["H", 0.5, 0.8333, 0.3445], ["H", 0.6667, 0.6667, 0.3445], ["H", 0.6667, 0.1667, 0.3445], ["H", 0.8333, 0.5, 0.3445], ["H", 0.0, 0.8333, 0.3445], ["H", 1.0, 0.3333, 0.3445], ["Ga", 0.002, 0.4998, 0.999], ["Ga", 0.161, 0.8296, 0.9986], ["Ga", 0.9971, 0.0003, 0.9999], ["Ga", 0.1657, 0.332, 0.0015], ["Ga", 0.3307, 0.6631, 0.0005], ["Ga", 0.3335, 0.1643, 0.9989], ["Ga", 0.499, 0.5005, 0.9977], ["Ga", 0.6641, 0.8336, 0.0024], ["Ga", 0.5034, 0.0027, 0.0036], ["Ga", 0.6692, 0.3374, 0.9998], ["Ga", 0.8314, 0.6728, 0.9992], ["Ga", 0.8374, 0.1685, 0.0036], ["N", 0.1654, 0.6665, 0.0137], ["N", 0.3307, 0.9968, 0.0132], ["N", 0.167, 0.1648, 0.0132], ["N", 0.3338, 0.4981, 0.0136], ["N", 0.4955, 0.831, 0.0145], ["N", 0.4999, 0.3334, 0.0123], ["N", 0.6628, 0.6639, 0.0139], ["N", 0.8327, 0.0002, 0.0154], ["N", 0.6701, 0.1717, 0.0151], ["N", 0.8362, 0.5057, 0.0121], ["N", 0.9996, 0.8358, 0.0135], ["N", 0.0019, 0.3367, 0.0151], ["Ga", 0.1664, 0.6668, 0.0556], ["Ga", 0.3318, 0.9992, 0.0556], ["Ga", 0.1668, 0.166, 0.0556], ["Ga", 0.3342, 0.5, 0.0557], ["Ga", 0.4991, 0.8323, 0.0565], ["Ga", 0.4999, 0.3336, 0.0551], ["Ga", 0.6661, 0.6653, 0.0558], ["Ga", 0.8338, 0.9998, 0.0568], ["Ga", 0.6675, 0.168, 0.0568], ["Ga", 0.8343, 0.5012, 0.0551], ["Ga", 0.0001, 0.8336, 0.0556], ["Ga", 0.0008, 0.3348, 0.0566], ["N", 0.0, 0.5, 0.0697], ["N", 0.1667, 0.8333, 0.0697], ["N", 0.0, 0.0, 0.0697], ["N", 0.1667, 0.3333, 0.0697], ["N", 0.3333, 0.6667, 0.0697], ["N", 0.3333, 0.1667, 0.0697], ["N", 0.5, 0.5, 0.0697], ["N", 0.6667, 0.8333, 0.0697], ["N", 0.5, 0.0, 0.0697], ["N", 0.6667, 0.3333, 0.0697], ["N", 0.8333, 0.6667, 0.0697], ["N", 0.8333, 0.1667, 0.0697], ["Ga", 0.0, 0.5, 0.1118], ["Ga", 0.1667, 0.8333, 0.1118], ["Ga", 0.0, 0.0, 0.1118], ["Ga", 0.1667, 0.3333, 0.1118], ["Ga", 0.3333, 0.6667, 0.1118], ["Ga", 0.3333, 0.1667, 0.1118], ["Ga", 0.5, 0.5, 0.1118], ["Ga", 0.6667, 0.8333, 0.1118], ["Ga", 0.5, 0.0, 0.1118], ["Ga", 0.6667, 0.3333, 0.1118], ["Ga", 0.8333, 0.6667, 0.1118], ["Ga", 0.8333, 0.1667, 0.1118], ["N", 0.1667, 0.6667, 0.1256], ["N", 0.3333, 1.0, 0.1256], ["N", 0.1667, 0.1667, 0.1256], ["N", 0.3333, 0.5, 0.1256], ["N", 0.5, 0.8333, 0.1256], ["N", 0.5, 0.3333, 0.1256], ["N", 0.6667, 0.6667, 0.1256], ["N", 0.8333, 1.0, 0.1256], ["N", 0.6667, 0.1667, 0.1256], ["N", 0.8333, 0.5, 0.1256], ["N", 0.0, 0.8333, 0.1256], ["N", 1.0, 0.3333, 0.1256], ["Ga", 0.1667, 0.6667, 0.1677], ["Ga", 0.3333, 1.0, 0.1677], ["Ga", 0.1667, 0.1667, 0.1677], ["Ga", 0.3333, 0.5, 0.1677], ["Ga", 0.5, 0.8333, 0.1677], ["Ga", 0.5, 0.3333, 0.1677], ["Ga", 0.6667, 0.6667, 0.1677], ["Ga", 0.8333, 1.0, 0.1677], ["Ga", 0.6667, 0.1667, 0.1677], ["Ga", 0.8333, 0.5, 0.1677], ["Ga", 0.0, 0.8333, 0.1677], ["Ga", 1.0, 0.3333, 0.1677], ["N", 0.0, 0.5, 0.1815], ["N", 0.1667, 0.8333, 0.1815], ["N", 0.0, 0.0, 0.1815], ["N", 0.1667, 0.3333, 0.1815], ["N", 0.3333, 0.6667, 0.1815], ["N", 0.3333, 0.1667, 0.1815], ["N", 0.5, 0.5, 0.1815], ["N", 0.6667, 0.8333, 0.1815], ["N", 0.5, 0.0, 0.1815], ["N", 0.6667, 0.3333, 0.1815], ["N", 0.8333, 0.6667, 0.1815], ["N", 0.8333, 0.1667, 0.1815], ["Ga", 0.0, 0.5, 0.2236], ["Ga", 0.1667, 0.8333, 0.2236], ["Ga", 0.0, 0.0, 0.2236], ["Ga", 0.1667, 0.3333, 0.2236], ["Ga", 0.3333, 0.6667, 0.2236], ["Ga", 0.3333, 0.1667, 0.2236], ["Ga", 0.5, 0.5, 0.2236], ["Ga", 0.6667, 0.8333, 0.2236], ["Ga", 0.5, 0.0, 0.2236], ["Ga", 0.6667, 0.3333, 0.2236], ["Ga", 0.8333, 0.6667, 0.2236], ["Ga", 0.8333, 0.1667, 0.2236], ["N", 0.1667, 0.6667, 0.2373], ["N", 0.3333, 1.0, 0.2373], ["N", 0.1667, 0.1667, 0.2373], ["N", 0.3333, 0.5, 0.2373], ["N", 0.5, 0.8333, 0.2373], ["N", 0.5, 0.3333, 0.2373], ["N", 0.6667, 0.6667, 0.2373], ["N", 0.8333, 1.0, 0.2373], ["N", 0.6667, 0.1667, 0.2373], ["N", 0.8333, 0.5, 0.2373], ["N", 0.0, 0.8333, 0.2373], ["N", 1.0, 0.3333, 0.2373], ["H", 0.3333, 1.0, 0.2593], ["H", 0.1667, 0.1667, 0.2593], ["H", 0.3333, 0.5, 0.2593], ["H", 0.5, 0.8333, 0.2593], ["H", 0.6667, 0.6667, 0.2593], ["H", 0.6667, 0.1667, 0.2593], ["H", 0.8333, 0.5, 0.2593], ["H", 0.0, 0.8333, 0.2593], ["H", 1.0, 0.3333, 0.2593], ["O", 0.0663, 0.736, 0.8753], ["O", 0.9919, 0.4573, 0.6413], ["Ti", 0.5966, 0.9986, 0.8184], ["O", 0.8554, 0.6996, 0.7618], ["O", 0.3678, 0.6645, 0.6428], ["Ti", 0.8818, 0.0648, 0.8422], ["Ti", 0.1937, 0.2794, 0.7748], ["O", 0.1805, 0.6352, 0.9126], ["O", 0.9734, 0.9869, 0.8276], ["O", 0.7, 0.1917, 0.7998], ["Ti", 0.4927, 0.5113, 0.9199], ["O", 0.9239, 0.3143, 0.6947], ["O", 0.431, 0.4777, 0.7545], ["O", 0.835, 0.7093, 0.9599], ["Ti", 0.6541, 0.9849, 0.6614], ["Ti", 0.997, 0.176, 0.9392], ["Nd", 0.1065, 0.9715, 0.8678], ["Ti", 0.8762, 0.5502, 0.7743], ["O", 0.9643, 0.0072, 0.9605], ["O", 0.8318, 0.6782, 0.6443], ["O", 0.664, 0.8336, 0.643], ["O", 0.4903, 0.4971, 0.958], ["O", 0.4489, 0.8273, 0.828], ["O", 0.8471, 0.7354, 0.8502], ["O", 0.2453, 0.2272, 0.7397], ["O", 0.3099, 0.4654, 0.9111], ["Nd", 0.4778, 0.1701, 0.6817], ["O", 0.1456, 0.2824, 0.6909], ["Ti", 0.3158, 0.1759, 0.9228], ["O", 0.7869, 0.1227, 0.6411], ["O", 0.9995, 0.1449, 0.8717], ["O", 0.524, 0.5237, 0.6422], ["Ti", 0.1685, 0.1642, 0.6618], ["O", 0.2366, 0.1006, 0.6894], ["Ti", 0.8556, 0.8499, 0.6719], ["O", 0.6197, 0.4201, 0.6937], ["O", 0.1462, 0.8085, 0.9589], ["O", 0.8965, 0.8162, 0.9048], ["O", 0.6523, 0.3583, 0.6416], ["O", 0.4706, 0.9871, 0.7878], ["O", 0.1408, 0.3147, 0.6412], ["Ti", 0.8567, 0.2032, 0.7843], ["O", 0.6751, 0.0852, 0.8552], ["Ti", 0.2848, 0.8428, 0.8018], ["Nd", 0.168, 0.9522, 0.7296], ["Nd", 0.2681, 0.7075, 0.8638], ["O", 0.3139, 0.6453, 0.9605], ["O", 0.3005, 0.8692, 0.702], ["O", 0.9663, 0.4043, 0.7844], ["O", 0.8655, 0.5843, 0.8121], ["Ti", 0.7989, 0.847, 0.9409], ["O", 0.4847, 0.3363, 0.9123], ["O", 0.0095, 0.164, 0.7756], ["Ti", 0.0792, 0.4322, 0.8234], ["Ti", 0.1509, 0.5575, 0.7665], ["O", 0.0221, 0.5006, 0.9587], ["O", 0.4165, 0.522, 0.6969], ["O", 0.2032, 0.4394, 0.8544], ["O", 0.275, 0.2422, 0.8714], ["Ti", 0.6896, 0.1752, 0.9478], ["O", 0.6464, 0.0905, 0.6954], ["O", 0.7336, 0.8912, 0.8647], ["O", 0.5369, 0.0252, 0.9638], ["O", 0.0434, 0.6138, 0.7504], ["Ti", 0.6711, 0.5137, 0.6597], ["Ti", 0.4556, 0.6283, 0.7752], ["Nd", 0.4082, 0.4171, 0.8347], ["Ti", 0.73, 0.7305, 0.8801], ["O", 0.2059, 0.895, 0.7751], ["O", 0.5703, 0.5574, 0.8736], ["O", 0.2475, 0.8966, 0.8355], ["O", 0.6674, 0.8401, 0.9636], ["O", 0.8032, 0.0113, 0.918], ["O", 0.3063, 0.0292, 0.9035], ["O", 0.2019, 0.8024, 0.644], ["Ti", 0.0702, 0.4074, 0.6685], ["O", 0.4955, 0.8073, 0.687], ["O", 0.443, 0.105, 0.7333], ["O", 0.6525, 0.1439, 0.9096], ["O", 0.5351, 0.3001, 0.8312], ["O", 0.1363, 0.3217, 0.9619], ["O", 0.1663, 0.4236, 0.7426], ["Ti", 0.6643, 0.987, 0.8908], ["O", 0.3308, 0.1431, 0.9594], ["O", 0.55, 0.6246, 0.8073], ["O", 0.9513, 0.2419, 0.8239], ["O", 0.4847, 0.8572, 0.8949], ["Nd", 0.7944, 0.7831, 0.802], ["O", 0.2969, 0.2362, 0.7979], ["Ti", 0.2908, 0.7603, 0.6711], ["O", 0.7767, 0.1278, 0.7471], ["Nd", 0.3496, 0.8677, 0.9356], ["O", 0.6417, 0.701, 0.9176], ["O", 0.3259, 0.2002, 0.6412], ["O", 0.1825, 0.5794, 0.6845], ["Nd", 0.6545, 0.5843, 0.7304], ["O", 0.7066, 0.4238, 0.7605], ["O", 0.0353, 0.325, 0.9138], ["Nd", 0.5027, 0.2214, 0.7804], ["Ti", 0.9164, 0.6067, 0.8536], ["O", 0.6061, 0.757, 0.7562], ["O", 0.8041, 0.5053, 0.8828], ["O", 0.139, 0.1597, 0.9179], ["Nd", 0.9601, 0.6465, 0.9272], ["O", 0.2362, 0.4503, 0.7964], ["O", 0.9546, 0.8432, 0.6989], ["O", 0.681, 0.6885, 0.6842], ["O", 0.8482, 0.1837, 0.963], ["Nd", 0.4944, 0.9222, 0.7358], ["Ti", 0.1712, 0.5032, 0.9387], ["Ti", 0.4985, 0.658, 0.6692], ["O", 0.3385, 0.7056, 0.7629], ["Nd", 0.6081, 0.2844, 0.874], ["O", 0.8153, 0.9919, 0.6892], ["Ti", 0.1635, 0.3068, 0.8858], ["Ti", 0.2706, 0.3821, 0.7192], ["O", 0.5006, 0.9943, 0.6452], ["Ti", 0.8233, 0.1448, 0.7091], ["O", 0.6915, 0.3284, 0.9598], ["O", 0.7471, 0.9864, 0.8059], ["O", 0.0062, 0.4997, 0.8487], ["O", 0.0089, 0.0016, 0.6453], ["O", 0.1697, 0.6373, 0.8067]]}, "structure_after_r2scan": {"lattice_angstrom": [[9.567, 5.524, 0.0], [-9.567, 5.524, 0.0], [0.0, 0.0, 46.466]], "sites_fractional": [["Ga", 0.0016, 0.497, 0.6037], ["Ga", 0.1736, 0.83, 0.6063], ["Ga", 0.0037, 0.0014, 0.6045], ["Ga", 0.165, 0.3335, 0.6024], ["Ga", 0.3386, 0.6669, 0.6045], ["Ga", 0.3358, 0.1718, 0.6019], ["Ga", 0.5023, 0.5016, 0.6031], ["Ga", 0.6686, 0.8338, 0.6034], ["Ga", 0.5013, 0.0023, 0.6051], ["Ga", 0.6687, 0.3369, 0.6031], ["Ga", 0.8394, 0.6715, 0.6046], ["Ga", 0.8329, 0.166, 0.6032], ["N", 0.1703, 0.6639, 0.5905], ["N", 0.3348, 0.0013, 0.5912], ["N", 0.1659, 0.1664, 0.5893], ["N", 0.3354, 0.4999, 0.59], ["N", 0.5026, 0.8366, 0.5903], ["N", 0.5029, 0.3371, 0.5889], ["N", 0.6711, 0.6691, 0.5899], ["N", 0.8369, 0.9993, 0.5902], ["N", 0.6662, 0.1688, 0.5902], ["N", 0.8377, 0.5041, 0.5905], ["N", 0.0082, 0.8357, 0.5917], ["N", 0.9976, 0.33, 0.5889], ["Ga", 0.1673, 0.6663, 0.5485], ["Ga", 0.3335, 0.9995, 0.5486], ["Ga", 0.1659, 0.1664, 0.5477], ["Ga", 0.3337, 0.5003, 0.548], ["Ga", 0.5002, 0.8339, 0.5483], ["Ga", 0.5005, 0.3342, 0.5475], ["Ga", 0.6676, 0.6672, 0.548], ["Ga", 0.8341, 0.9999, 0.5482], ["Ga", 0.6662, 0.1667, 0.5482], ["Ga", 0.8342, 0.5009, 0.5483], ["Ga", 0.0016, 0.8338, 0.5488], ["Ga", 0.9994, 0.3328, 0.5476], ["N", 0.0, 0.5, 0.5342], ["N", 0.1667, 0.8333, 0.5342], ["N", 0.0, 0.0, 0.5342], ["N", 0.1667, 0.3333, 0.5342], ["N", 0.3333, 0.6667, 0.5342], ["N", 0.3333, 0.1667, 0.5342], ["N", 0.5, 0.5, 0.5342], ["N", 0.6667, 0.8333, 0.5342], ["N", 0.5, 0.0, 0.5342], ["N", 0.6667, 0.3333, 0.5342], ["N", 0.8333, 0.6667, 0.5342], ["N", 0.8333, 0.1667, 0.5342], ["Ga", 0.0, 0.5, 0.492], ["Ga", 0.1667, 0.8333, 0.492], ["Ga", 0.0, 0.0, 0.492], ["Ga", 0.1667, 0.3333, 0.492], ["Ga", 0.3333, 0.6667, 0.492], ["Ga", 0.3333, 0.1667, 0.492], ["Ga", 0.5, 0.5, 0.492], ["Ga", 0.6667, 0.8333, 0.492], ["Ga", 0.5, 0.0, 0.492], ["Ga", 0.6667, 0.3333, 0.492], ["Ga", 0.8333, 0.6667, 0.492], ["Ga", 0.8333, 0.1667, 0.492], ["N", 0.1667, 0.6667, 0.4783], ["N", 0.3333, 1.0, 0.4783], ["N", 0.1667, 0.1667, 0.4783], ["N", 0.3333, 0.5, 0.4783], ["N", 0.5, 0.8333, 0.4783], ["N", 0.5, 0.3333, 0.4783], ["N", 0.6667, 0.6667, 0.4783], ["N", 0.8333, 1.0, 0.4783], ["N", 0.6667, 0.1667, 0.4783], ["N", 0.8333, 0.5, 0.4783], ["N", 0.0, 0.8333, 0.4783], ["N", 1.0, 0.3333, 0.4783], ["Ga", 0.1667, 0.6667, 0.4361], ["Ga", 0.3333, 1.0, 0.4361], ["Ga", 0.1667, 0.1667, 0.4361], ["Ga", 0.3333, 0.5, 0.4361], ["Ga", 0.5, 0.8333, 0.4361], ["Ga", 0.5, 0.3333, 0.4361], ["Ga", 0.6667, 0.6667, 0.4361], ["Ga", 0.8333, 1.0, 0.4361], ["Ga", 0.6667, 0.1667, 0.4361], ["Ga", 0.8333, 0.5, 0.4361], ["Ga", 0.0, 0.8333, 0.4361], ["Ga", 1.0, 0.3333, 0.4361], ["N", 0.0, 0.5, 0.4224], ["N", 0.1667, 0.8333, 0.4224], ["N", 0.0, 0.0, 0.4224], ["N", 0.1667, 0.3333, 0.4224], ["N", 0.3333, 0.6667, 0.4224], ["N", 0.3333, 0.1667, 0.4224], ["N", 0.5, 0.5, 0.4224], ["N", 0.6667, 0.8333, 0.4224], ["N", 0.5, 0.0, 0.4224], ["N", 0.6667, 0.3333, 0.4224], ["N", 0.8333, 0.6667, 0.4224], ["N", 0.8333, 0.1667, 0.4224], ["Ga", 0.0, 0.5, 0.3803], ["Ga", 0.1667, 0.8333, 0.3803], ["Ga", 0.0, 0.0, 0.3803], ["Ga", 0.1667, 0.3333, 0.3803], ["Ga", 0.3333, 0.6667, 0.3803], ["Ga", 0.3333, 0.1667, 0.3803], ["Ga", 0.5, 0.5, 0.3803], ["Ga", 0.6667, 0.8333, 0.3803], ["Ga", 0.5, 0.0, 0.3803], ["Ga", 0.6667, 0.3333, 0.3803], ["Ga", 0.8333, 0.6667, 0.3803], ["Ga", 0.8333, 0.1667, 0.3803], ["N", 0.1667, 0.6667, 0.3665], ["N", 0.3333, 1.0, 0.3665], ["N", 0.1667, 0.1667, 0.3665], ["N", 0.3333, 0.5, 0.3665], ["N", 0.5, 0.8333, 0.3665], ["N", 0.5, 0.3333, 0.3665], ["N", 0.6667, 0.6667, 0.3665], ["N", 0.8333, 1.0, 0.3665], ["N", 0.6667, 0.1667, 0.3665], ["N", 0.8333, 0.5, 0.3665], ["N", 0.0, 0.8333, 0.3665], ["N", 1.0, 0.3333, 0.3665], ["H", 0.3333, 1.0, 0.3445], ["H", 0.1667, 0.1667, 0.3445], ["H", 0.3333, 0.5, 0.3445], ["H", 0.5, 0.8333, 0.3445], ["H", 0.6667, 0.6667, 0.3445], ["H", 0.6667, 0.1667, 0.3445], ["H", 0.8333, 0.5, 0.3445], ["H", 0.0, 0.8333, 0.3445], ["H", 1.0, 0.3333, 0.3445], ["Ga", 0.9997, 0.5, 0.9981], ["Ga", 0.1606, 0.8301, 0.9978], ["Ga", 0.9953, 0.0001, 0.9992], ["Ga", 0.1627, 0.3316, 0.0004], ["Ga", 0.3283, 0.6613, 0.9999], ["Ga", 0.3311, 0.1636, 0.0001], ["Ga", 0.4979, 0.4995, 0.998], ["Ga", 0.6631, 0.8329, 0.0025], ["Ga", 0.5008, 0.001, 0.0029], ["Ga", 0.6664, 0.3352, 0.9997], ["Ga", 0.8303, 0.672, 0.9985], ["Ga", 0.8355, 0.1685, 0.0029], ["N", 0.1635, 0.6657, 0.0134], ["N", 0.3296, 0.9957, 0.0135], ["N", 0.164, 0.165, 0.0132], ["N", 0.3316, 0.4969, 0.0134], ["N", 0.4938, 0.8296, 0.0143], ["N", 0.4985, 0.3327, 0.0128], ["N", 0.6628, 0.6636, 0.0139], ["N", 0.8317, 0.0005, 0.0152], ["N", 0.6675, 0.1695, 0.0149], ["N", 0.8339, 0.5045, 0.0118], ["N", 0.9986, 0.8357, 0.013], ["N", 0.9996, 0.3371, 0.0147], ["Ga", 0.166, 0.6667, 0.0552], ["Ga", 0.3317, 0.9987, 0.0556], ["Ga", 0.1659, 0.1662, 0.0555], ["Ga", 0.3336, 0.4997, 0.0555], ["Ga", 0.4986, 0.8322, 0.0562], ["Ga", 0.4999, 0.3337, 0.0552], ["Ga", 0.6662, 0.6653, 0.0557], ["Ga", 0.8338, 0.0001, 0.0565], ["Ga", 0.667, 0.1676, 0.0565], ["Ga", 0.8342, 0.5012, 0.0548], ["Ga", 0.0001, 0.8337, 0.0551], ["Ga", 0.0006, 0.335, 0.0562], ["N", 0.0, 0.5, 0.0697], ["N", 0.1667, 0.8333, 0.0697], ["N", 0.0, 0.0, 0.0697], ["N", 0.1667, 0.3333, 0.0697], ["N", 0.3333, 0.6667, 0.0697], ["N", 0.3333, 0.1667, 0.0697], ["N", 0.5, 0.5, 0.0697], ["N", 0.6667, 0.8333, 0.0697], ["N", 0.5, 0.0, 0.0697], ["N", 0.6667, 0.3333, 0.0697], ["N", 0.8333, 0.6667, 0.0697], ["N", 0.8333, 0.1667, 0.0697], ["Ga", 0.0, 0.5, 0.1118], ["Ga", 0.1667, 0.8333, 0.1118], ["Ga", 0.0, 0.0, 0.1118], ["Ga", 0.1667, 0.3333, 0.1118], ["Ga", 0.3333, 0.6667, 0.1118], ["Ga", 0.3333, 0.1667, 0.1118], ["Ga", 0.5, 0.5, 0.1118], ["Ga", 0.6667, 0.8333, 0.1118], ["Ga", 0.5, 0.0, 0.1118], ["Ga", 0.6667, 0.3333, 0.1118], ["Ga", 0.8333, 0.6667, 0.1118], ["Ga", 0.8333, 0.1667, 0.1118], ["N", 0.1667, 0.6667, 0.1256], ["N", 0.3333, 1.0, 0.1256], ["N", 0.1667, 0.1667, 0.1256], ["N", 0.3333, 0.5, 0.1256], ["N", 0.5, 0.8333, 0.1256], ["N", 0.5, 0.3333, 0.1256], ["N", 0.6667, 0.6667, 0.1256], ["N", 0.8333, 1.0, 0.1256], ["N", 0.6667, 0.1667, 0.1256], ["N", 0.8333, 0.5, 0.1256], ["N", 0.0, 0.8333, 0.1256], ["N", 1.0, 0.3333, 0.1256], ["Ga", 0.1667, 0.6667, 0.1677], ["Ga", 0.3333, 1.0, 0.1677], ["Ga", 0.1667, 0.1667, 0.1677], ["Ga", 0.3333, 0.5, 0.1677], ["Ga", 0.5, 0.8333, 0.1677], ["Ga", 0.5, 0.3333, 0.1677], ["Ga", 0.6667, 0.6667, 0.1677], ["Ga", 0.8333, 1.0, 0.1677], ["Ga", 0.6667, 0.1667, 0.1677], ["Ga", 0.8333, 0.5, 0.1677], ["Ga", 0.0, 0.8333, 0.1677], ["Ga", 1.0, 0.3333, 0.1677], ["N", 0.0, 0.5, 0.1815], ["N", 0.1667, 0.8333, 0.1815], ["N", 0.0, 0.0, 0.1815], ["N", 0.1667, 0.3333, 0.1815], ["N", 0.3333, 0.6667, 0.1815], ["N", 0.3333, 0.1667, 0.1815], ["N", 0.5, 0.5, 0.1815], ["N", 0.6667, 0.8333, 0.1815], ["N", 0.5, 0.0, 0.1815], ["N", 0.6667, 0.3333, 0.1815], ["N", 0.8333, 0.6667, 0.1815], ["N", 0.8333, 0.1667, 0.1815], ["Ga", 0.0, 0.5, 0.2236], ["Ga", 0.1667, 0.8333, 0.2236], ["Ga", 0.0, 0.0, 0.2236], ["Ga", 0.1667, 0.3333, 0.2236], ["Ga", 0.3333, 0.6667, 0.2236], ["Ga", 0.3333, 0.1667, 0.2236], ["Ga", 0.5, 0.5, 0.2236], ["Ga", 0.6667, 0.8333, 0.2236], ["Ga", 0.5, 0.0, 0.2236], ["Ga", 0.6667, 0.3333, 0.2236], ["Ga", 0.8333, 0.6667, 0.2236], ["Ga", 0.8333, 0.1667, 0.2236], ["N", 0.1667, 0.6667, 0.2373], ["N", 0.3333, 1.0, 0.2373], ["N", 0.1667, 0.1667, 0.2373], ["N", 0.3333, 0.5, 0.2373], ["N", 0.5, 0.8333, 0.2373], ["N", 0.5, 0.3333, 0.2373], ["N", 0.6667, 0.6667, 0.2373], ["N", 0.8333, 1.0, 0.2373], ["N", 0.6667, 0.1667, 0.2373], ["N", 0.8333, 0.5, 0.2373], ["N", 0.0, 0.8333, 0.2373], ["N", 1.0, 0.3333, 0.2373], ["H", 0.3333, 1.0, 0.2593], ["H", 0.1667, 0.1667, 0.2593], ["H", 0.3333, 0.5, 0.2593], ["H", 0.5, 0.8333, 0.2593], ["H", 0.6667, 0.6667, 0.2593], ["H", 0.6667, 0.1667, 0.2593], ["H", 0.8333, 0.5, 0.2593], ["H", 0.0, 0.8333, 0.2593], ["H", 1.0, 0.3333, 0.2593], ["O", 0.0605, 0.7402, 0.8748], ["O", 0.0002, 0.4612, 0.642], ["Ti", 0.6022, 0.003, 0.8183], ["O", 0.8636, 0.7071, 0.7606], ["O", 0.3735, 0.6696, 0.6438], ["Ti", 0.8803, 0.0544, 0.8433], ["Ti", 0.2027, 0.2783, 0.7757], ["O", 0.1781, 0.6343, 0.9114], ["O", 0.9654, 0.967, 0.8291], ["O", 0.7097, 0.1936, 0.7998], ["Ti", 0.4869, 0.504, 0.9202], ["O", 0.9339, 0.3182, 0.6958], ["O", 0.447, 0.4773, 0.7553], ["O", 0.8342, 0.706, 0.959], ["Ti", 0.6586, 0.9902, 0.6619], ["Ti", 0.9841, 0.1676, 0.9374], ["Nd", 0.1168, 0.979, 0.8672], ["Ti", 0.8875, 0.5634, 0.773], ["O", 0.9586, 0.0032, 0.9599], ["O", 0.8362, 0.6821, 0.645], ["O", 0.668, 0.8375, 0.6438], ["O", 0.491, 0.4961, 0.9586], ["O", 0.4492, 0.8377, 0.8285], ["O", 0.8155, 0.7027, 0.8496], ["O", 0.2484, 0.2235, 0.7404], ["O", 0.3055, 0.4588, 0.9122], ["Nd", 0.4883, 0.1778, 0.6815], ["O", 0.1573, 0.2913, 0.6913], ["Ti", 0.306, 0.1619, 0.9245], ["O", 0.7916, 0.1274, 0.6416], ["O", 0.0049, 0.1353, 0.8718], ["O", 0.5295, 0.5281, 0.643], ["Ti", 0.1795, 0.1726, 0.6615], ["O", 0.2564, 0.1207, 0.6897], ["Ti", 0.8653, 0.8571, 0.673], ["O", 0.6214, 0.4208, 0.6941], ["O", 0.1474, 0.8089, 0.9583], ["O", 0.8853, 0.8079, 0.9038], ["O", 0.6554, 0.36, 0.6422], ["O", 0.4762, 0.9959, 0.7876], ["O", 0.1497, 0.32, 0.6417], ["Ti", 0.8675, 0.2014, 0.7854], ["O", 0.6812, 0.085, 0.8551], ["Ti", 0.2915, 0.8505, 0.8017], ["Nd", 0.1884, 0.9743, 0.7291], ["Nd", 0.2586, 0.7108, 0.862], ["O", 0.3057, 0.6406, 0.9601], ["O", 0.3087, 0.8797, 0.7023], ["O", 0.9815, 0.3998, 0.7859], ["O", 0.886, 0.5976, 0.8109], ["Ti", 0.7934, 0.8396, 0.9407], ["O", 0.4744, 0.3224, 0.9151], ["O", 0.0195, 0.1612, 0.7779], ["Ti", 0.0836, 0.4269, 0.8237], ["Ti", 0.167, 0.5615, 0.7679], ["O", 0.0136, 0.5011, 0.9576], ["O", 0.4264, 0.5309, 0.6983], ["O", 0.2097, 0.437, 0.8553], ["O", 0.2783, 0.2364, 0.8713], ["Ti", 0.6813, 0.1695, 0.9468], ["O", 0.6494, 0.0946, 0.6961], ["O", 0.7286, 0.8855, 0.8658], ["O", 0.5285, 0.0167, 0.9629], ["O", 0.052, 0.6071, 0.7513], ["Ti", 0.6757, 0.5165, 0.6603], ["Ti", 0.47, 0.629, 0.7758], ["Nd", 0.4102, 0.4134, 0.8349], ["Ti", 0.7209, 0.7219, 0.8805], ["O", 0.2141, 0.8906, 0.7728], ["O", 0.5637, 0.5309, 0.8773], ["O", 0.242, 0.8992, 0.8351], ["O", 0.6647, 0.835, 0.9638], ["O", 0.8009, 0.0161, 0.9182], ["O", 0.291, 0.0108, 0.9055], ["O", 0.206, 0.8051, 0.6443], ["Ti", 0.0787, 0.4129, 0.6696], ["O", 0.5011, 0.8132, 0.6882], ["O", 0.4493, 0.115, 0.7338], ["O", 0.6449, 0.1452, 0.9084], ["O", 0.5454, 0.3084, 0.832], ["O", 0.1267, 0.3218, 0.9614], ["O", 0.1815, 0.4236, 0.7442], ["Ti", 0.6575, 0.9875, 0.89], ["O", 0.319, 0.1361, 0.9613], ["O", 0.5525, 0.6235, 0.8097], ["O", 0.9543, 0.2375, 0.826], ["O", 0.4762, 0.8582, 0.8934], ["Nd", 0.7928, 0.7771, 0.8019], ["O", 0.3128, 0.2394, 0.7979], ["Ti", 0.2964, 0.7656, 0.6716], ["O", 0.7868, 0.1269, 0.7478], ["Nd", 0.3473, 0.855, 0.9345], ["O", 0.6302, 0.6999, 0.9173], ["O", 0.3345, 0.203, 0.6408], ["O", 0.1873, 0.5867, 0.6854], ["Nd", 0.6619, 0.5851, 0.7311], ["O", 0.714, 0.4314, 0.7608], ["O", 0.0324, 0.3215, 0.9125], ["Nd", 0.522, 0.2329, 0.782], ["Ti", 0.9157, 0.6039, 0.8536], ["O", 0.6287, 0.7533, 0.7592], ["O", 0.8158, 0.499, 0.8844], ["O", 0.1365, 0.1574, 0.9184], ["Nd", 0.9706, 0.6573, 0.9255], ["O", 0.2438, 0.4476, 0.7978], ["O", 0.9732, 0.8615, 0.6993], ["O", 0.6911, 0.6947, 0.6857], ["O", 0.841, 0.1807, 0.9627], ["Nd", 0.4917, 0.9321, 0.7359], ["Ti", 0.161, 0.4969, 0.9379], ["Ti", 0.5078, 0.666, 0.6705], ["O", 0.3557, 0.7064, 0.7619], ["Nd", 0.6042, 0.3025, 0.8773], ["O", 0.8203, 0.9968, 0.6895], ["Ti", 0.1672, 0.3041, 0.8857], ["Ti", 0.2818, 0.3828, 0.7199], ["O", 0.5057, 0.0004, 0.6458], ["Ti", 0.827, 0.1475, 0.7097], ["O", 0.6788, 0.318, 0.9601], ["O", 0.7507, 0.9831, 0.8066], ["O", 0.0218, 0.5116, 0.8479], ["O", 0.0173, 0.0084, 0.6458], ["O", 0.1881, 0.6442, 0.8066]]}, "definitions": "The barrier for holes is the channel's valence edge less the insulator's, and that for electrons is the insulator's conduction edge less the channel's. By our own rule, the glass's valence edge passes over one filled level for every 20 anions, which in oxides usually puts it 0.2 to 0.7 eV under the highest, and with nitrogen can put it further. Its conduction edge passes over up to as many empty levels that are spread over fewer than ten atoms.", "run_times": ["r²SCAN and HSE06 on the channel's crystal in our DFT code (4 atoms): 11 s on 16 vCPUs (Intel Xeon).", "melt, quench and vibrations of the glass with PET-MAD, 6 runs (97 atoms): 1,453 to 2,332 s each on 4 vCPUs (AMD EPYC).", "r²SCAN relaxation of the glass in our DFT code, 6 runs (97 atoms): 340 to 1,098 s each on 16 vCPUs (Intel Xeon).", "levels of the glass in our DFT code, once with HSE06 and twice with dielectric-dependent PBE0, 6 runs (97 atoms): 421 to 901 s each on 16 vCPUs (Intel Xeon).", "melt and quench of the insulator on the channel with PET-MAD, 10 runs (291 atoms): 588 to 1,974 s each on 16 vCPUs (AMD EPYC, Intel Xeon).", "r²SCAN relaxation of the stack in our DFT code, 10 runs (381 atoms): 608 to 1,703 s each on 16 vCPUs (Intel Xeon)."]}